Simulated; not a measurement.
{"formula": "BaCaGa4O8", "space_group": "Imm2", "property": "surface energy and band edges", "of": {"face": "(1 1 0)", "terminations": ["O, with GaO at 0.82 Å beneath it as cut", "O, with GaO at 0.40 Å beneath it as cut"]}, "method": {"name": "r²SCAN on a slab, with HSE06 for the band edges that are marked so", "program": "dft", "known_error": "In our tests on ten faces, ionisation energies were on average 0.4 eV off in HSE06 and 0.8 in r²SCAN, and up to 1.1 and 1.7 too low (MgO), and seven faces' affinities 0.3 and 0.4 eV off on average, and up to 0.9 and 1.2; the surface energy is untested."}, "notes": ["The band edges are the crystal's own, and leave out the face's states in the gap, which either side may hold.", "The cut breaks 6.3 Ba–O (2.91 to 3.02 Å), 6.3 Ga–O (1.84 Å) and 3.1 Ca–O (2.44 Å) bonds per nm², besides 3.1 Ca–O (3.13 Å) contacts, for the two new faces together.", "The slab's two sides differ, so its energy and stress are their means, and any pair of numbers is in the order of the terminations.", "The slab is bare and stoichiometric. A learned potential (PET-OMat) chose its cut and starting positions, from which r²SCAN relaxed it, with its middle held. A reconstruction may have been missed.", "The remaining notes are on the crystal's structure and ground state.", "The gap in r²SCAN is typically 20 to 30% too narrow, by our tests."], "structure": {"cell": {"a": 8.235, "b": 9.185, "c": 5.159}, "sites": [["Ba", "2a", 0, 0, 0], ["Ca", "2b", 0, 0.5, 0.4207], ["Ga", "8e", 0.2084, 0.3325, 0.9495], ["O", "4c", 0.1925, 0, 0.5633], ["O", "4d", 0, 0.3262, 0.0786], ["O", "8e", 0.2047, 0.3345, 0.5918]], "relaxed_in": "r²SCAN", "starting_structure": "a measured one from the Crystallography Open Database", "slab": {"atoms": 42, "thickness_A": 18.4, "surface_cell": {"a": 5.16, "b": 6.69, "gamma": 67.3}}}, "values": {"mean_surface_energy_J_per_m2": 1.34, "ionisation_energy_eV": [7.3, 6.75], "electron_affinity_eV": [3.45, 2.91], "ionisation_energy_hse06_eV": [8.01, 7.51], "electron_affinity_hse06_eV": [3.09, 2.58], "filled_surface_states_above_valence_top_eV": 1.21, "empty_surface_states_below_conduction_bottom_eV": 0.24, "mean_tensile_surface_stress_averaged_over_directions_N_per_m": 1.4, "outer_atoms_move_out_from_slab_middle_A": [{"O": -0.37}, {"O": -0.41}]}, "ground_state": {"method": "r²SCAN", "program": "dft", "energy_above_hull_meV_per_atom": 0, "magnetic_order": "none"}, "notes_on_the_results": {"notes": ["Another cut of this face gives 1.44 J/m²."]}, "run_times": {"this_property": ["The learned potential PET-OMat, first guess at the structure, which DFT may not use (14 atoms): 10 s on 4 vCPUs (AMD EPYC).", "The learned potential PET-OMat, screening and relaxations of candidate slabs, 4 runs (at most 128 atoms): from 86 s (1 face) to 7.4 min (12 faces) on 16 vCPUs, summing to 12 min.", "r²SCAN single point, 13 runs (cell with vacuum): from 13 s (28 atoms, 12 k-points) to 59 s (84 atoms, 8 k-points) on 16 vCPUs (AMD EPYC), summing to 6.9 min.", "r²SCAN single point, 9 runs: from 15 s (14 atoms, 54 k-points) to 48 s (56 atoms, 3 k-points, cell with vacuum) on 4 vCPUs (AMD EPYC), summing to 4.3 min.", "r²SCAN relaxation in a fixed cell, 8 runs (cell with vacuum): from 24 s (28 atoms, 12 k-points, 6 steps) to 76 s (84 atoms, 8 k-points, 6 steps) on 16 vCPUs (AMD EPYC), summing to 6.1 min.", "r²SCAN single point with band energies, 4 runs (cell with vacuum): from 57 s (42 atoms, 12 k-points, bands at 29 k-points) to 1.8 min (84 atoms, 8 k-points, bands at 18 k-points) on 16 vCPUs (AMD EPYC), summing to 5.8 min.", "r²SCAN single point with band energies, 2 runs (14 atoms, bands at 1 k-point): 11 s (32 k-points) and 13 s (45 k-points) on 4 vCPUs (AMD EPYC).", "HSE06 single point with band energies (14 atoms, 32 k-points, bands at 1 k-point): 25 s on 16 vCPUs (Intel Xeon).", "HSE06 single point, 4 runs (cell with vacuum): from 4.9 min (28 atoms, 6 k-points) to 15 min (56 atoms, 3 k-points) on 16 vCPUs (AMD EPYC), summing to 40 min.", "Together these used 19 vCPU-hours.", "These runs were for 6 cuts of its faces together."]}}